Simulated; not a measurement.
{"material": "amorphous SiO₂/largely crystalline HfO₂ with an oxide layer of 50% Ga and 50% In, at 10.9×10¹⁴ cations/cm²", "family": "thinner and thicker dipole layers between amorphous silica and largely crystalline hafnia", "design": {"dopant": "In", "codopant": "Ga", "share": 50, "cations": 12}, "added_cations_1e14_per_cm2": {"Ga": 5.44, "In": 5.44}, "method": "Learned potentials made this structure. NEP89 quenched the two films, and PET-MAD relaxed them, and then, with every mass set to 25 u, melted the middle of the stack at 5000 K, held it at 3200 K for 4.5 ps, cooled it to 1400 K in 9 ps and then to 100 K, and relaxed it. r²SCAN at 500 eV (PAW, Γ point, dipole correction) then relaxed it for up to 12 steps, towards 0.12 eV/Å. Atoms tagged 0 stayed where the potentials put them, and those tagged 2 moved as one body. The undoped stacks' and crystalline oxides' values were calculated beforehand in the DFT code, with the same PAW files. A threshold shift is the vacuum step of a blank, which is the same stack with a layer of HfO₂, less this stack's. The blank's layer has as many cations as this one. What HSE06 adds to the blank is taken from a blank with eight. No cell was tested for whether bonds still join the silica to the hafnia.", "check_against_measurements": "At this dose the method failed its check. With La, Al and Y, mean shifts from the blank were 0.37 V off, where predicting no shift gives 0.29, though the three came out in the measured order. From the stack with no layer, which wasn't the check's zero, they were 0.20 V off. The measured values were interpolated or scaled from other doses, and the other elements and quantities are unchecked at this one. No measured shift was compared for Ga. No measured shift was compared for In.", "limits": "There is no silicon channel, gate metal or fixed charge, and the layer was put at the interface by hand. The potentials have no explicit long-range electrostatics. PET-MAD's energies favour large dipoles more than r²SCAN's do, so it probably exaggerates differences between layers. The slab's free faces can set its gap. The melt's height is fixed by an assumed volume for each oxide, which the added thickness mostly repeats.", "note": "This is one small glass. Its step scatters from glass to glass by 0.6 to 1.2 V, depending on the layer, so only the mean of many is a prediction. A state's shares are as the DFT code divides it among the atoms, and another division would give other shares.", "zero_of_the_shifts": "The blank only adds HfO₂ to HfO₂, which should shift nothing, yet its vacuum step lies 0.41 ± 0.05 V from that of the stack with no layer, for an unknown cause. So the zero of these shifts is unsure by about that much, and those from the blank were mostly more negative than the measured ones. This layer's mean shift is negative from the blank and positive from the stack with no layer, so the calculation doesn't show which way it moves a threshold.", "threshold_shift_of_all_cells_V": {"mean": -0.045, "standard_error": 0.074, "cells": 126, "mean_from_the_stack_with_no_layer": 0.359}, "r2SCAN": {"vacuum_step_hafnia_less_silica_eV": -2.326, "slab_gap_eV": 2.782, "highest_filled_state_shares": {"Si": 0.01, "O": 0.95, "Hf": 0.0, "Ga": 0.04, "In": 0.0}, "lowest_empty_state_shares": {"Si": 0.02, "O": 0.57, "Hf": 0.1, "Ga": 0.06, "In": 0.25}, "threshold_shift_V": 1.684, "largest_force_left_eV_per_angstrom": 0.085, "dopants": {"Ga": {"effective_coordination_number": 4.0, "oxygen_bond_angstrom": 1.873, "share_of_its_oxygens_on_Si": 0.52, "share_of_its_oxygens_on_Hf": 0.39}, "In": {"effective_coordination_number": 5.17, "oxygen_bond_angstrom": 2.157, "share_of_its_oxygens_on_Si": 0.36, "share_of_its_oxygens_on_Hf": 0.56}}, "Si_O_Si_bridges": 40, "oxygens_on_one_Si": 16, "O_O_bonds": 0}, "structure_from_the_learned_potentials": {"cell_angstrom": [10.5, 10.5, 30.0], "elements": "Si Si O O Si O Si O Si Si O O O O O O Si O O Si O O Si O O O O O Si O O O O Si O O Si Si O O Si O Si Si O O Si Si O O O O O O Si O O O O O O O Si O O Si O Si Si O O Si O O O O O O Hf O Hf O O O Hf O O O O O O O Hf O O Hf O O O Hf O Hf Hf Hf Hf O Hf O Hf Hf O Hf O O O O O Hf O O Hf Hf O O Hf Hf O O O O O O O O O Hf Hf O O O Hf O Hf Hf O O Ga O O O In O O O Ga Ga In O Ga Ga In In Ga O O O O O In O In O O O", "tags": "010100001110000111011110010011111110011000011100010101100011100111101110222111122111211111221222111121221221211221212112212121111211122211211112111111111111111111111111111111", "positions_angstrom": [[4.026, 0.804, 6.019], [6.582, 3.82, 15.273], [7.85, 9.579, 5.173], [7.755, 6.826, 9.648], [6.425, 9.243, 5.931], [7.815, 1.216, 8.387], [9.622, 6.257, 5.848], [5.628, 2.714, 8.666], [4.757, 8.16, 10.502], [2.824, 2.677, 10.35], [0.814, 6.242, 11.744], [0.784, 2.546, 5.328], [5.471, 4.987, 5.379], [0.204, 5.222, 5.148], [9.85, 6.064, 7.467], [5.213, 7.601, 9.042], [6.934, 2.097, 9.489], [2.069, 10.08, 9.544], [6.724, 6.075, 7.44], [6.363, 6.451, 8.926], [10.258, 4.466, 9.556], [3.599, 4.013, 10.001], [9.887, 6.648, 12.484], [9.876, 7.841, 5.501], [8.093, 5.905, 5.339], [6.328, 1.144, 10.658], [2.8, 4.302, 5.267], [1.184, 4.244, 7.341], [7.736, 8.065, 10.694], [7.804, 3.228, 10.186], [1.487, 6.345, 9.135], [2.21, 2.068, 9.005], [9.86, 2.05, 15.279], [4.796, 4.076, 8.929], [5.764, 5.145, 9.622], [3.598, 0.368, 7.552], [8.024, 10.09, 8.296], [1.694, 7.043, 10.6], [6.205, 7.997, 11.357], [4.524, 2.376, 5.863], [1.084, 0.961, 5.631], [5.212, 10.276, 5.547], [9.383, 9.387, 5.743], [0.729, 1.999, 12.203], [3.948, 2.799, 14.962], [1.616, 3.061, 11.35], [1.238, 4.073, 5.729], [2.177, 0.593, 8.341], [4.113, 4.438, 7.52], [3.779, 1.662, 11.155], [6.049, 7.687, 5.532], [3.32, 7.383, 10.86], [2.629, 0.649, 5.151], [8.074, 9.407, 9.802], [1.722, 6.011, 15.268], [6.734, 9.429, 7.533], [9.28, 9.691, 7.348], [1.032, 0.646, 7.219], [5.206, 0.4, 12.964], [9.103, 5.17, 12.479], [0.839, 8.432, 10.778], [10.432, 10.447, 5.05], [4.257, 4.004, 5.962], [4.586, 9.752, 10.551], [8.872, 7.748, 11.8], [1.525, 9.856, 11.056], [0.512, 0.587, 11.462], [0.467, 5.274, 8.361], [4.987, 0.591, 11.375], [0.766, 9.746, 14.893], [2.58, 9.791, 12.242], [6.55, 6.152, 5.846], [5.443, 9.796, 24.138], [7.909, 8.377, 22.796], [2.894, 9.92, 24.252], [10.099, 7.107, 14.014], [0.769, 6.567, 16.46], [0.228, 1.269, 22.272], [1.674, 2.75, 18.724], [10.416, 9.947, 24.294], [9.745, 1.373, 23.942], [5.16, 8.568, 17.137], [0.174, 8.173, 22.262], [5.354, 3.79, 19.798], [9.512, 4.71, 23.809], [8.499, 3.087, 20.193], [8.234, 9.697, 15.129], [7.917, 6.427, 20.98], [1.849, 9.867, 20.625], [0.131, 4.821, 22.057], [3.005, 6.577, 24.179], [7.933, 4.525, 22.625], [4.648, 1.691, 20.155], [0.508, 3.036, 24.088], [8.378, 6.403, 24.269], [6.665, 9.981, 22.568], [0.194, 1.495, 19.143], [6.79, 2.421, 14.47], [5.204, 5.219, 22.079], [9.827, 8.477, 15.545], [5.473, 1.321, 22.333], [3.422, 8.51, 20.306], [4.148, 8.259, 23.69], [1.838, 3.032, 22.562], [6.372, 8.692, 15.518], [2.661, 8.286, 22.276], [1.55, 9.983, 22.645], [10.043, 6.869, 19.595], [4.2, 1.073, 23.942], [8.636, 1.089, 19.673], [1.958, 3.054, 16.752], [9.57, 8.052, 23.846], [0.318, 6.463, 24.15], [5.139, 8.548, 21.91], [2.738, 4.824, 22.335], [3.952, 2.11, 18.231], [5.726, 1.763, 24.95], [3.851, 5.067, 20.379], [9.706, 9.826, 19.853], [8.596, 2.983, 24.65], [6.874, 6.351, 22.752], [9.37, 4.987, 20.233], [7.984, 0.893, 23.221], [7.39, 7.964, 18.658], [4.268, 4.96, 23.844], [3.905, 3.811, 16.836], [4.31, 10.246, 19.547], [3.065, 4.796, 18.48], [2.292, 6.519, 20.564], [3.424, 3.037, 24.013], [7.484, 10.043, 20.72], [6.003, 3.256, 16.757], [2.31, 8.311, 18.582], [5.496, 6.789, 24.126], [2.678, 1.168, 22.421], [1.631, 6.487, 22.581], [6.961, 3.39, 18.628], [5.995, 5.633, 17.541], [5.956, 4.316, 24.63], [2.84, 2.994, 20.538], [0.891, 9.858, 18.751], [0.545, 4.365, 19.21], [8.514, 8.218, 20.159], [6.785, 2.83, 23.711], [6.499, 1.598, 19.596], [4.653, 6.898, 19.742], [5.743, 7.261, 18.338], [9.794, 2.742, 12.347], [1.124, 4.676, 14.482], [1.997, 0.541, 17.567], [2.669, 9.127, 14.116], [5.061, 7.825, 14.332], [3.594, 4.953, 12.971], [2.4, 7.125, 14.29], [7.752, 5.838, 16.914], [4.31, 6.116, 14.181], [1.316, 1.204, 15.616], [3.193, 5.44, 15.819], [9.226, 3.997, 10.94], [4.97, 1.252, 14.545], [8.03, 1.169, 15.792], [4.102, 10.484, 17.351], [2.693, 3.644, 13.756], [1.609, 2.069, 13.606], [10.211, 9.041, 17.375], [5.713, 5.033, 14.79], [5.923, 0.269, 15.899], [8.1, 4.439, 15.591], [1.334, 6.358, 18.535], [7.901, 7.377, 15.986], [9.674, 3.86, 14.215], [3.41, 0.183, 15.283], [8.168, 1.723, 17.814], [8.362, 4.903, 18.397]]}, "structure_after_r2SCAN": {"cell_angstrom": [10.5, 10.5, 30.0], "elements": "Si Si O O Si O Si O Si Si O O O O O O Si O O Si O O Si O O O O O Si O O O O Si O O Si Si O O Si O Si Si O O Si Si O O O O O O Si O O O O O O O Si O O Si O Si Si O O Si O O O O O O Hf O Hf O O O Hf O O O O O O O Hf O O Hf O O O Hf O Hf Hf Hf Hf O Hf O Hf Hf O Hf O O O O O Hf O O Hf Hf O O Hf Hf O O O O O O O O O Hf Hf O O O Hf O Hf Hf O O Ga O O O In O O O Ga Ga In O Ga Ga In In Ga O O O O O In O In O O O", "tags": "010100001110000111011110010011111110011000011100010101100011100111101110222111122111211111221222111121221221211221212112212121111211122211211112111111111111111111111111111111", "positions_angstrom": [[4.026, 0.804, 6.019], [6.346, 3.703, 15.035], [7.85, 9.579, 5.173], [7.704, 6.835, 9.649], [6.425, 9.243, 5.931], [7.815, 1.216, 8.387], [9.622, 6.257, 5.848], [5.628, 2.714, 8.666], [4.699, 8.148, 10.469], [2.818, 2.665, 10.375], [0.727, 6.198, 11.688], [0.784, 2.546, 5.328], [5.471, 4.987, 5.379], [0.204, 5.222, 5.148], [9.85, 6.064, 7.467], [5.156, 7.572, 9.021], [6.903, 2.062, 9.473], [2.026, 10.004, 9.47], [6.724, 6.075, 7.44], [6.325, 6.439, 8.915], [10.26, 4.436, 9.534], [3.571, 3.997, 9.99], [9.783, 6.56, 12.397], [9.876, 7.841, 5.501], [8.093, 5.905, 5.339], [6.296, 1.079, 10.62], [2.8, 4.302, 5.267], [1.184, 4.244, 7.341], [7.688, 8.082, 10.676], [7.719, 3.219, 10.176], [1.501, 6.321, 9.119], [2.178, 2.032, 9.06], [9.587, 1.933, 15.171], [4.78, 4.062, 8.929], [5.733, 5.141, 9.628], [3.598, 0.368, 7.552], [8.024, 10.09, 8.296], [1.651, 7.009, 10.584], [6.151, 8.04, 11.325], [4.524, 2.376, 5.863], [1.084, 0.961, 5.631], [5.212, 10.276, 5.547], [9.383, 9.387, 5.743], [0.596, 1.918, 12.088], [3.751, 2.707, 14.774], [1.598, 3.015, 11.392], [1.238, 4.073, 5.729], [2.177, 0.593, 8.341], [4.113, 4.438, 7.52], [3.781, 1.664, 11.186], [6.049, 7.687, 5.532], [3.268, 7.373, 10.877], [2.629, 0.649, 5.151], [8.072, 9.414, 9.801], [1.468, 5.882, 15.07], [6.734, 9.429, 7.533], [9.28, 9.691, 7.348], [1.032, 0.646, 7.219], [5.136, 0.226, 12.89], [8.971, 5.115, 12.356], [0.766, 8.382, 10.728], [10.432, 10.447, 5.05], [4.257, 4.004, 5.962], [4.49, 9.735, 10.46], [8.809, 7.735, 11.797], [1.431, 9.821, 10.958], [0.39, 0.555, 11.27], [0.467, 5.274, 8.361], [4.945, 0.531, 11.316], [0.516, 9.582, 14.741], [2.444, 9.822, 12.181], [6.55, 6.152, 5.846], [5.032, 9.574, 23.923], [7.498, 8.155, 22.58], [2.483, 9.698, 24.036], [9.974, 6.917, 13.957], [0.524, 6.398, 16.284], [-0.201, 1.053, 22.049], [1.327, 2.579, 18.48], [10.006, 9.725, 24.079], [9.334, 1.151, 23.726], [4.83, 8.479, 16.918], [-0.241, 7.945, 22.045], [4.994, 3.625, 19.538], [9.101, 4.488, 23.593], [8.188, 2.898, 19.971], [7.966, 9.561, 14.891], [7.57, 6.224, 20.795], [1.474, 9.663, 20.431], [-0.274, 4.604, 21.84], [2.594, 6.355, 23.964], [7.522, 4.303, 22.409], [4.296, 1.508, 19.956], [0.098, 2.814, 23.872], [7.967, 6.181, 24.054], [6.254, 9.759, 22.353], [-0.157, 1.303, 18.943], [6.565, 2.298, 14.261], [4.809, 4.97, 21.87], [9.534, 8.348, 15.356], [5.062, 1.099, 22.117], [3.048, 8.318, 20.106], [3.737, 8.037, 23.474], [1.427, 2.81, 22.347], [6.09, 8.601, 15.304], [2.25, 8.064, 22.06], [1.139, 9.761, 22.43], [9.676, 6.674, 19.364], [3.789, 0.851, 23.727], [8.295, 0.868, 19.518], [1.707, 2.886, 16.54], [9.159, 7.83, 23.631], [-0.093, 6.24, 23.935], [4.739, 8.315, 21.706], [2.328, 4.602, 22.119], [3.736, 1.922, 17.996], [5.315, 1.541, 24.734], [3.482, 4.863, 20.154], [9.356, 9.619, 19.677], [8.185, 2.76, 24.435], [6.463, 6.129, 22.536], [9.0, 4.797, 19.992], [7.573, 0.671, 23.005], [7.006, 7.702, 18.45], [3.857, 4.738, 23.628], [3.666, 3.705, 16.65], [3.95, 10.07, 19.395], [2.696, 4.586, 18.281], [1.908, 6.308, 20.352], [3.013, 2.815, 23.797], [7.096, 9.789, 20.509], [5.766, 3.149, 16.529], [1.965, 8.142, 18.382], [5.086, 6.567, 23.91], [2.267, 0.946, 22.205], [1.221, 6.265, 22.365], [6.638, 3.126, 18.436], [5.509, 5.543, 17.204], [5.545, 4.094, 24.414], [2.474, 2.773, 20.313], [0.539, 9.7, 18.561], [0.161, 4.174, 18.956], [8.141, 8.001, 19.938], [6.374, 2.608, 23.495], [6.18, 1.423, 19.534], [4.27, 6.703, 19.523], [5.312, 7.119, 18.089], [9.68, 2.679, 12.219], [0.906, 4.531, 14.289], [1.688, 0.404, 17.429], [2.462, 8.989, 13.988], [4.773, 7.727, 14.138], [3.363, 4.835, 12.775], [2.184, 6.995, 14.12], [7.319, 5.708, 16.714], [4.08, 5.991, 13.972], [1.04, 1.048, 15.45], [2.946, 5.296, 15.624], [9.161, 3.973, 10.847], [4.728, 1.136, 14.397], [7.759, 1.028, 15.583], [3.806, 10.361, 17.173], [2.471, 3.515, 13.556], [1.393, 1.908, 13.524], [9.874, 8.869, 17.194], [5.532, 4.934, 14.502], [5.692, 0.164, 15.744], [7.849, 4.326, 15.419], [0.982, 6.182, 18.326], [7.568, 7.25, 15.788], [9.453, 3.745, 14.098], [3.157, 0.084, 15.13], [7.784, 1.455, 17.656], [7.89, 4.746, 18.212]]}, "run_times": ["melt and quench of 2 cells with the learned potential PET-MAD, 64 runs (174 atoms): 2,272 to 5,808 s each on 4 vCPUs (AMD EPYC, Intel Xeon).", "r²SCAN relaxation, 127 runs (174 atoms): 98 to 1,355 s each on 16 vCPUs (AMD EPYC, Intel Xeon).", "HSE06 single point, 4 runs (174 atoms): 565 to 763 s each on 16 vCPUs (AMD EPYC)."]}